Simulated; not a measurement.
{"material": "amorphous SiO₂/largely crystalline HfO₂ with an oxide layer of Tb", "family": "dipole layers between amorphous silica and largely crystalline hafnia", "design": {"dopant": "Tb", "codopant": null, "share": 50}, "added_cations_1e14_per_cm2": {"Tb": 7.26}, "method": "Learned potentials made this structure. NEP89 quenched the two films, and PET-MAD relaxed them, and then, with every mass set to 25 u, melted the middle of the stack at 5000 K, held it at 3200 K for 4.5 ps, cooled it to 1400 K in 9 ps and then to 100 K, and relaxed it. r²SCAN in our DFT code at 500 eV (PAW, Γ point, dipole correction) then relaxed it for up to 12 steps, towards 0.12 eV/Å. Atoms tagged 0 stayed where the potentials put them, and those tagged 2 moved as one body. The undoped stacks' and crystalline oxides' values were calculated beforehand in our DFT code, with the same PAW files. A threshold shift is the vacuum step of a blank, which is the same stack with a layer of HfO₂, less this stack's. The learned potential is poor for open 4f shells, so it melted Y in place of Tb, and only the DFT relaxation tells the two apart. There Tb is trivalent, with its 4f electrons held in the core, so their levels are left out of the gap.", "check_against_measurements": "This method missed its check: for six elements, differences between mean shifts were 0.32 V off, where 0.25 was allowed and predicting no change gives 0.44. That supports a large change's direction, and not its size. The other quantities are unchecked. No measured shift was compared for Tb.", "limits": "There is no silicon channel, gate metal or fixed charge, and the layer was put at the interface by hand. The potentials have no explicit long-range electrostatics. PET-MAD's energies favour large dipoles more than r²SCAN's do, so it probably exaggerates differences between layers. The slab's free faces can set its gap. The melt's height is fixed by an assumed volume for each oxide, which the added thickness mostly repeats.", "note": "This is one small glass. Its step scatters from glass to glass by 0.6 to 1.2 V, depending on the layer, so only the mean of many is a prediction. A state's shares are as our DFT code divides it among the atoms, and another division would give other shares.", "caution": "Some of these results are doubtful; see the notes after them.", "zero_of_the_shifts": "The blank only adds HfO₂ to HfO₂, which should shift nothing, yet its vacuum step lies 0.26 ± 0.05 V from that of the stack with no layer, for an unknown cause. So the zero of these shifts is unsure by about that much, and those from the blank were mostly more negative than the measured ones.", "threshold_shift_of_all_cells_V": {"mean": -0.387, "standard_error": 0.08, "cells": 128, "mean_from_the_stack_with_no_layer": -0.123}, "r2SCAN": {"vacuum_step_hafnia_less_silica_eV": -1.159, "slab_gap_eV": 4.357, "highest_filled_state_shares": {"Si": 0.0, "O": 0.95, "Hf": 0.04, "Tb": 0.0}, "lowest_empty_state_shares": {"Si": 0.0, "O": 0.39, "Hf": 0.61, "Tb": 0.0}, "threshold_shift_V": -0.753, "largest_force_left_eV_per_angstrom": 0.146, "dopants": {"Tb": {"effective_coordination_number": 5.54, "oxygen_bond_angstrom": 2.291, "share_of_its_oxygens_on_Si": 0.58, "share_of_its_oxygens_on_Hf": 0.52}}, "Si_O_Si_bridges": 38, "oxygens_on_one_Si": 20, "O_O_bonds": 0}, "structure_from_the_learned_potentials": {"cell_angstrom": [10.5, 10.5, 29.0], "elements": "Si Si O O O O Si Si O Si Si Si O O Si O O O O O Si Si Si O Si Si O O Si Si O Si O O O O O Si Si O O O O O O O O O O O Si O Si O O O Si O O O Si O O O O O O O O Si Si O O O O O O O O Hf Hf O Hf Hf O O Hf O O Hf Hf O O O Hf O O O O O O O Hf O O Hf Hf Hf Hf O O Hf Hf O O O Hf Hf O O O O O O Hf O O Hf Hf O O O O Hf O O Hf O O O Hf O Hf O O Tb Tb O O Tb O Tb Tb O O Tb Tb Tb O O O O O O", "tags": "01010001011101111101010101100000111011110001101110110101101000011001101012222211222222211221121212121111111222211221222111212212121221111122111111111111111111111111", "positions_angstrom": [[0.085, 1.847, 6.147], [1.125, 8.236, 9.196], [5.733, 1.923, 8.809], [1.609, 2.466, 11.186], [9.48, 2.924, 5.516], [9.494, 8.159, 6.087], [8.336, 3.964, 6.142], [2.392, 8.797, 11.781], [6.788, 7.422, 5.857], [2.968, 3.323, 11.115], [6.752, 1.268, 9.867], [2.419, 10.172, 16.741], [6.843, 3.628, 5.568], [1.876, 7.353, 12.222], [5.373, 8.9, 10.674], [2.821, 4.791, 11.74], [7.952, 10.152, 12.371], [10.327, 9.187, 12.269], [8.656, 5.58, 6.038], [6.777, 9.573, 14.843], [0.212, 9.227, 6.438], [10.495, 2.623, 11.298], [4.4, 2.756, 8.414], [10.125, 3.635, 12.529], [8.275, 7.118, 6.519], [8.847, 7.648, 9.597], [1.693, 9.212, 10.364], [4.267, 8.167, 5.075], [3.259, 9.254, 5.826], [3.869, 7.798, 8.194], [1.657, 8.867, 5.714], [5.261, 3.991, 5.829], [9.882, 1.107, 11.343], [8.159, 6.771, 10.768], [9.735, 7.947, 16.919], [4.216, 2.88, 5.204], [4.001, 9.102, 11.538], [9.288, 10.071, 11.439], [7.291, 6.849, 12.162], [3.56, 3.361, 9.624], [1.594, 2.156, 5.598], [10.28, 0.24, 5.951], [2.362, 7.375, 8.622], [4.925, 8.009, 9.404], [5.313, 0.471, 13.051], [8.092, 7.309, 8.139], [8.228, 1.55, 9.217], [2.333, 9.682, 13.192], [6.636, 2.055, 11.318], [3.715, 9.208, 7.396], [5.526, 1.932, 12.548], [8.87, 9.245, 10.07], [5.203, 6.975, 5.754], [6.156, 8.01, 11.801], [8.313, 3.641, 7.723], [9.239, 9.654, 14.736], [7.92, 10.371, 13.979], [0.012, 2.103, 7.748], [10.421, 7.211, 9.567], [4.516, 6.73, 7.194], [3.172, 1.799, 5.875], [5.078, 5.465, 5.129], [3.427, 1.845, 7.486], [5.343, 5.053, 15.529], [9.944, 3.384, 9.948], [3.462, 0.288, 5.318], [4.916, 3.97, 7.441], [4.133, 2.651, 12.045], [6.17, 10.234, 10.153], [9.313, 2.744, 8.616], [4.469, 6.455, 15.664], [0.502, 9.185, 8.056], [8.257, 1.436, 14.292], [4.349, 4.3, 22.112], [1.872, 2.545, 23.87], [4.681, 6.05, 23.924], [9.931, 2.543, 23.924], [1.872, 6.048, 23.87], [3.82, 10.095, 15.907], [1.146, 7.064, 16.85], [3.238, 9.547, 22.397], [7.121, 9.549, 23.868], [5.826, 7.796, 23.498], [0.575, 4.292, 23.499], [4.349, 0.798, 22.113], [1.821, 7.798, 21.911], [0.574, 7.794, 23.498], [4.133, 6.865, 14.105], [2.576, 4.35, 14.418], [0.577, 0.793, 23.499], [8.489, 9.546, 22.396], [7.402, 5.05, 17.635], [5.989, 3.242, 18.95], [9.601, 0.795, 22.112], [6.142, 3.683, 16.961], [7.071, 7.794, 21.911], [2.464, 8.75, 17.611], [1.872, 9.545, 23.87], [0.557, 9.771, 19.498], [7.123, 6.049, 23.871], [0.523, 5.248, 16.605], [3.072, 9.715, 20.332], [7.52, 4.393, 19.7], [8.572, 5.002, 15.141], [5.976, 0.378, 18.723], [2.553, 7.891, 19.676], [0.696, 4.128, 19.994], [3.238, 6.05, 22.397], [5.824, 0.796, 23.499], [4.68, 9.546, 23.923], [7.119, 2.545, 23.868], [6.478, 7.392, 19.896], [0.605, 9.037, 14.068], [9.932, 6.044, 23.921], [1.821, 4.297, 21.914], [2.352, 0.932, 17.758], [8.488, 2.543, 22.398], [8.488, 6.044, 22.396], [4.678, 2.55, 23.925], [5.716, 5.559, 19.806], [3.276, 2.547, 20.286], [0.872, 7.245, 14.782], [9.599, 4.292, 22.113], [8.207, 2.544, 20.301], [3.238, 2.549, 22.396], [7.071, 0.796, 21.912], [0.49, 2.256, 19.984], [5.823, 4.298, 23.5], [9.282, 4.207, 16.855], [7.069, 4.298, 21.914], [8.222, 6.236, 20.304], [1.821, 0.799, 21.912], [9.6, 7.795, 22.109], [9.52, 8.698, 18.821], [8.216, 9.401, 20.32], [7.859, 2.603, 16.74], [7.594, 0.724, 19.627], [0.76, 7.184, 18.906], [4.35, 7.798, 22.11], [9.931, 9.544, 23.923], [1.836, 0.804, 19.76], [3.102, 6.007, 20.288], [4.049, 4.176, 19.398], [3.132, 6.311, 16.583], [2.056, 4.291, 18.655], [8.066, 3.713, 13.509], [7.881, 7.512, 15.625], [7.299, 8.096, 18.211], [1.1, 10.177, 15.771], [9.441, 0.959, 16.232], [4.149, 3.644, 17.418], [5.264, 9.256, 17.571], [2.153, 3.725, 16.468], [4.651, 7.986, 19.186], [6.659, 5.368, 12.468], [1.268, 5.516, 13.195], [4.557, 4.749, 13.321], [4.657, 9.207, 13.991], [9.544, 4.414, 18.912], [8.078, 7.298, 13.483], [8.86, 0.06, 18.124], [5.973, 3.0, 13.697], [0.101, 2.72, 16.382], [5.547, 7.615, 16.066]]}, "structure_after_r2SCAN": {"cell_angstrom": [10.5, 10.5, 29.0], "elements": "Si Si O O O O Si Si O Si Si Si O O Si O O O O O Si Si Si O Si Si O O Si Si O Si O O O O O Si Si O O O O O O O O O O O Si O Si O O O Si O O O Si O O O O O O O O Si Si O O O O O O O O Hf Hf O Hf Hf O O Hf O O Hf Hf O O O Hf O O O O O O O Hf O O Hf Hf Hf Hf O O Hf Hf O O O Hf Hf O O O O O O Hf O O Hf Hf O O O O Hf O O Hf O O O Hf O Hf O O Tb Tb O O Tb O Tb Tb O O Tb Tb Tb O O O O O O", "tags": "01010001011101111101010101100000111011110001101110110101101000011001101012222211222222211221121212121111111222211221222111212212121221111122111111111111111111111111", "positions_angstrom": [[0.085, 1.847, 6.147], [1.125, 8.237, 9.189], [5.733, 1.923, 8.809], [1.65, 2.396, 11.103], [9.48, 2.924, 5.516], [9.494, 8.159, 6.087], [8.336, 3.964, 6.142], [2.405, 8.776, 11.721], [6.788, 7.422, 5.857], [2.956, 3.332, 11.069], [6.771, 1.283, 9.851], [2.453, 10.317, 16.52], [6.843, 3.628, 5.568], [1.931, 7.309, 12.108], [5.391, 8.922, 10.631], [2.771, 4.78, 11.709], [7.947, 10.177, 12.332], [10.321, 9.142, 12.209], [8.656, 5.58, 6.038], [6.726, 9.896, 14.879], [0.212, 9.227, 6.438], [10.552, 2.597, 11.264], [4.4, 2.756, 8.414], [10.237, 3.607, 12.502], [8.275, 7.118, 6.519], [8.858, 7.676, 9.581], [1.692, 9.236, 10.328], [4.267, 8.167, 5.075], [3.259, 9.254, 5.826], [3.869, 7.798, 8.194], [1.657, 8.867, 5.714], [5.261, 3.991, 5.829], [9.902, 1.097, 11.332], [8.199, 6.838, 10.791], [9.839, 7.85, 16.851], [4.216, 2.88, 5.204], [4.005, 9.116, 11.463], [9.291, 10.065, 11.411], [7.307, 6.908, 12.164], [3.552, 3.409, 9.584], [1.594, 2.156, 5.598], [10.28, 0.24, 5.951], [2.362, 7.375, 8.622], [4.955, 8.005, 9.377], [5.315, 0.49, 12.896], [8.092, 7.309, 8.139], [8.242, 1.547, 9.199], [2.344, 9.679, 13.108], [6.682, 2.115, 11.287], [3.715, 9.208, 7.396], [5.533, 1.973, 12.488], [8.871, 9.278, 10.023], [5.203, 6.975, 5.754], [6.158, 8.051, 11.786], [8.313, 3.641, 7.723], [9.25, 9.779, 14.625], [7.912, 10.485, 13.929], [0.012, 2.103, 7.748], [10.42, 7.212, 9.544], [4.516, 6.73, 7.194], [3.172, 1.799, 5.875], [5.078, 5.465, 5.129], [3.427, 1.845, 7.486], [5.548, 5.23, 15.391], [9.946, 3.38, 9.948], [3.462, 0.288, 5.318], [4.916, 3.97, 7.441], [4.16, 2.694, 11.966], [6.191, 10.252, 10.122], [9.313, 2.744, 8.616], [4.583, 6.57, 15.529], [0.502, 9.185, 8.056], [8.266, 1.567, 14.156], [4.553, 4.757, 21.797], [2.076, 3.001, 23.554], [4.886, 6.506, 23.608], [10.135, 2.999, 23.609], [2.077, 6.504, 23.555], [3.869, 10.206, 15.734], [1.288, 6.987, 16.786], [3.443, 10.003, 22.081], [7.325, 10.005, 23.553], [6.03, 8.252, 23.183], [0.779, 4.749, 23.184], [4.553, 1.254, 21.798], [2.025, 8.254, 21.596], [0.778, 8.25, 23.183], [4.154, 6.897, 13.98], [2.778, 4.347, 14.353], [0.781, 1.25, 23.184], [8.694, 10.002, 22.081], [7.599, 5.328, 17.295], [6.176, 3.74, 18.776], [9.805, 1.251, 21.796], [6.312, 3.81, 16.773], [7.276, 8.25, 21.596], [2.313, 8.898, 17.35], [2.076, 10.002, 23.554], [0.771, 9.852, 19.391], [7.327, 6.505, 23.556], [0.697, 5.239, 16.077], [3.271, 10.158, 20.025], [7.754, 4.887, 19.403], [8.642, 4.943, 14.935], [6.332, 0.886, 18.287], [2.676, 8.326, 19.392], [0.94, 4.592, 19.689], [3.442, 6.506, 22.082], [6.028, 1.252, 23.184], [4.885, 10.002, 23.608], [7.323, 3.002, 23.553], [6.541, 7.911, 19.619], [0.606, 9.136, 14.017], [10.136, 6.5, 23.606], [2.025, 4.753, 21.598], [2.426, 1.114, 17.514], [8.692, 3.0, 22.082], [8.693, 6.501, 22.081], [4.883, 3.006, 23.61], [5.945, 6.058, 19.521], [3.444, 3.062, 19.996], [1.082, 7.414, 14.758], [9.803, 4.748, 21.798], [8.426, 3.0, 19.982], [3.443, 3.005, 22.081], [7.275, 1.252, 21.597], [0.721, 2.699, 19.629], [6.028, 4.754, 23.185], [9.494, 4.267, 16.633], [7.273, 4.754, 21.598], [8.501, 6.8, 19.919], [2.026, 1.255, 21.596], [9.804, 8.252, 21.794], [9.631, 8.702, 18.71], [8.313, 9.778, 20.04], [8.057, 2.705, 16.792], [7.92, 1.137, 19.261], [0.898, 7.265, 18.845], [4.554, 8.254, 21.795], [10.135, 10.0, 23.608], [1.836, 1.042, 19.496], [3.324, 6.45, 19.979], [4.241, 4.612, 19.099], [3.312, 6.447, 16.511], [2.232, 4.766, 18.278], [8.09, 3.708, 13.267], [7.878, 7.174, 15.736], [7.465, 8.402, 17.907], [1.154, 10.44, 15.538], [9.56, 1.046, 16.046], [4.349, 3.717, 17.211], [5.688, 9.721, 17.086], [2.326, 3.619, 16.318], [4.825, 8.542, 18.794], [6.711, 5.4, 12.364], [1.329, 5.546, 13.29], [4.615, 4.812, 13.174], [4.691, 9.206, 13.848], [9.769, 4.826, 18.599], [7.994, 7.359, 13.536], [9.213, 0.187, 17.96], [5.965, 3.03, 13.654], [0.258, 2.759, 16.287], [5.62, 7.772, 15.873]]}, "notes_on_the_results": {"known_limit": "Where our DFT code holds a lanthanide's 4f shell in the core, it uses pslibrary's PAW files with an added f projector. That projector was set by agreement with VASP, so a repeat in VASP isn't wholly independent. "}, "run_times": ["melt and quench of 2 cells with the learned potential PET-MAD, 64 runs (164 atoms): 2,140 to 5,360 s each on 4 vCPUs (AMD EPYC, Intel Xeon).", "r²SCAN relaxation in our DFT code, 128 runs (164 atoms): 125 to 1,209 s each on 16 vCPUs (AMD EPYC, Intel Xeon).", "HSE06 single point in our DFT code, 4 runs (164 atoms): 485 to 1,834 s each on 16 vCPUs (AMD EPYC, Intel Xeon)."]}